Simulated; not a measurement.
{"formula": "Ba6Mg7H26", "space_group": "Immm", "property": "Seebeck coefficient against doping and temperature", "of": {"carriers": "holes"}, "method": {"name": "Boltzmann equation at a constant relaxation time, on HSE06's bands with spin–orbit coupling, as our own script fitted them to its levels and r²SCAN's", "program": "The DFT code and BoltzTraP2 26.3.1", "known_error": "In our only tests with gaps over 1 eV in r²SCAN, on three oxides and TiCoSb, whose gaps reach 2.2 eV, it fell short of all 14 measured coefficients, typically by a third. Our checks add no k-points between the lines that a note describes, so a value can occasionally be off by several times what they show, above all where many bands cross near an edge, as in a supercell."}, "notes": ["Each mass is that of one parabolic band with as many holes and the same conductivity or Seebeck coefficient.", "The values without an axis are for grains of all orientations side by side.", "While one sign of carrier conducts, the coefficient depends on how the relaxation time changes with energy, and not on its length. The second set of values has scattering in proportion to the density of states, which in doped crystals missed measurements by more, nearly always falling short, and sometimes had the wrong sign.", "The highest power factor is sought among the dopings of 10¹⁷ to 10²¹ per cm³ that give the coefficient the carriers' own sign, and leave the Fermi level within 0.5 eV of the gap.", "Doping only moves the Fermi level in the static crystal's bands, which is crude at 10²¹ per cm³. Phonon drag and polarons are left out, and whether the crystal can be so doped or so heated isn't calculated.", "The remaining notes are on the crystal's structure and ground state.", "The gap in r²SCAN is typically 20 to 30% too narrow, by our tests."], "structure": {"cell": {"a": 5.779, "b": 11.901, "c": 14.907}, "sites": [["Ba", "4i", 0, 0, 0.144], ["Ba", "8l", 0, 0.2407, 0.3525], ["Mg", "2b", 0, 0.5, 0.5], ["Mg", "4f", 0.2546, 0.5, 0], ["Mg", "4g", 0, 0.2415, 0], ["Mg", "4j", 0.5, 0, 0.2813], ["H", "4i", 0, 0, 0.4108], ["H", "4j", 0.5, 0, 0.129], ["H", "4j", 0.5, 0, 0.4132], ["H", "8l", 0, 0.2244, 0.127], ["H", "8n", 0.2497, 0.1147, 0], ["H", "8n", 0.2645, 0.3378, 0], ["H", "16o", 0.2311, 0.3878, 0.2455]], "relaxed_in": "r²SCAN", "starting_structure": "a calculated one from the Materials Project"}, "values": {"net_doping_per_cm3": [1e+18, 1e+19, 1e+20, 1e+21], "seebeck_coefficient_microvolt_per_K": {"300 K": [627, 429, 232, 38], "600 K": [673, 475, 276, 69], "900 K": [697, 498, 299, 95]}, "seebeck_coefficient_with_scattering_by_density_of_states_microvolt_per_K": {"300 K": [627, 430, 240, 60], "600 K": [693, 495, 297, 83], "900 K": [710, 512, 312, 94]}, "seebeck_coefficient_by_axis_microvolt_per_K": {"a": {"300 K": [636, 438, 241, 40], "600 K": [678, 480, 280, 67], "900 K": [696, 498, 298, 85]}, "b": {"300 K": [618, 420, 225, 49], "600 K": [679, 481, 283, 91], "900 K": [717, 519, 321, 131]}, "c": {"300 K": [598, 399, 201, 18], "600 K": [646, 447, 248, 59], "900 K": [686, 488, 290, 118]}}, "conductivity_over_relaxation_time_1e18_per_ohm_m_s": {"300 K": [0.016, 0.16, 1.5, 12], "600 K": [0.014, 0.14, 1.3, 11], "900 K": [0.012, 0.12, 1.2, 10]}, "conductivity_over_relaxation_time_by_axis_1e18_per_ohm_m_s": {"a": {"300 K": [0.033, 0.33, 3.3, 28], "600 K": [0.03, 0.3, 3.0, 26], "900 K": [0.027, 0.27, 2.7, 23]}, "b": {"300 K": [0.005, 0.05, 0.47, 3.7], "600 K": [0.0042, 0.042, 0.41, 3.8], "900 K": [0.004, 0.04, 0.4, 3.8]}, "c": {"300 K": [0.0094, 0.093, 0.86, 4.0], "600 K": [0.0063, 0.062, 0.59, 3.8], "900 K": [0.0051, 0.051, 0.49, 3.8]}}, "fermi_level_below_the_valence_band_top_eV": {"300 K": [-0.13, -0.07, -0.01, 0.12], "600 K": [-0.31, -0.19, -0.07, 0.12], "900 K": [-0.5, -0.32, -0.13, 0.11]}, "conductivity_mass_in_electron_masses": {"300 K": [1.8, 1.8, 1.8, 2.3], "600 K": [2.1, 2.1, 2.1, 2.5], "900 K": [2.3, 2.3, 2.4, 2.8]}, "seebeck_mass_in_electron_masses": {"300 K": [2.8, 2.8, 2.7, 1.3], "600 K": [2.0, 2.0, 1.9, 1.2], "900 K": [1.6, 1.6, 1.6, 1.1]}, "highest_power_factor_over_relaxation_time_1e10_W_per_m_K2_s": {"300 K": 8.9, "600 K": 12, "900 K": 14}, "doping_at_that_power_factor_per_cm3": {"300 K": 2e+20, "600 K": 3e+20, "900 K": 3e+20}, "seebeck_coefficient_at_that_power_factor_microvolt_per_K": {"300 K": 180, "600 K": 188, "900 K": 191}, "gap_of_these_bands_eV": 3.99}, "ground_state": {"method": "r²SCAN", "program": "dft", "energy_above_hull_meV_per_atom": 0, "magnetic_order": "none"}, "notes_on_the_results": {"notes": ["The bands are r²SCAN's, corrected by a fit to HSE06's own levels at 36 k-points. Near the edges the fit misses a point that is left out of it by about 4 meV, on average.", "The bands have a gap of 3.99 eV, against a gap of 3.55 eV in r²SCAN with spin–orbit coupling.", "Within 0.3 eV of their top, the valence bands have maxima at a point near k = (0.43, 0.76, 0) (2 valleys). Here k is in the reciprocal axes of the conventional cell. Valleys with a barrier of under 15 meV between them count as one. Where two bands cross, the interpolation can make the crossing look like a valley.", "The sums count the calculated bands' states within 1.2 eV of the band edges, with BoltzTraP2's limit on the Fermi function's argument (fd._FD_XMAX) set to 60. For the second set, our script finds the mean squared velocity at each energy in bins of 0.005 meV, on up to eight randomly shifted k-meshes.", "BoltzTraP2 interpolated the bands from 933 k-points that symmetry leaves distinct, and misses further points near the edges by about 1 meV. The crystal's lattice planes lie up to 9.3 Å apart, so each k-point near a band edge was put on a line of 16 across the zone, at right angles to those planes. As a check, the sums were repeated with lines of half as many, with other random shifts. That changes the given tables of Seebeck coefficients and conductivities by 1% or less, with a coefficient's size taken as at least 86 μV/K and at most 500."]}, "run_times": {"this_property": ["r²SCAN+SOC single point with band energies, 7 runs (39 atoms, 24 k-points): from 18 s (bands at 6 k-points) to 67 s (bands at 65 k-points) on 16 vCPUs (AMD EPYC), summing to 4.9 min.", "Gaussian-process model of a hybrid's correction to the bands, 3 runs: 2 s each on 4 vCPUs (Intel Xeon), summing to 6 s.", "HSE06+SOC single point with band energies, 4 runs (39 atoms, 16 k-points, light settings): from 77 s (bands at 6 k-points) to 93 s (bands at 9 k-points) on 32 vCPUs (AMD EPYC), summing to 5.6 min.", "r²SCAN+SOC single point with band energies, 8 runs (39 atoms, 24 k-points): from 70 s to 4.2 min (both of those: bands at 88 k-points) on 16 vCPUs (Intel Xeon), summing to 23 min.", "BoltzTraP2, band interpolation and Boltzmann transport, 2 runs (39 atoms, 16 bands): 16 s (448 irreducible k-points) and 19 s (933 irreducible k-points) on 4 vCPUs (AMD EPYC).", "BoltzTraP2, band interpolation and search for valleys (39 atoms, 16 bands, 239 irreducible k-points): 2 s on 4 vCPUs (AMD EPYC).", "Together these used 10 vCPU-hours."]}}